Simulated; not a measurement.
{"formula": "Y2NiPt", "space_group": "Pmc2_1", "property": "plasma frequency and Fermi velocity", "method": {"name": "r²SCAN", "program": "The DFT code and BoltzTraP2 26.3.1", "known_error": "In our tests on 28 metals, its plasma frequencies missed the measured ones by 13% in the median and were mostly too high, most of all in the magnets Fe and FeSn, at 1.7 and 2.6 times the measured."}, "notes": ["BoltzTraP2 interpolated the bands from 520 irreducible k-points. The sums over the Fermi surface are at 300 K, without spin–orbit coupling. The plasma frequency is Drude's, unscreened. All electrons are taken to have one mean free path λ, which isn't calculated. Correlations that make electrons heavier are left out."], "structure": {"cell": {"a": 4.292, "b": 5.501, "c": 7.177}, "sites": [["Y", "2a", 0, 0.1186, 0], ["Y", "2b", 0.5, 0.3837, 0.3605], ["Ni", "2a", 0, 0.3872, 0.6391], ["Pt", "2b", 0.5, 0.1191, 0.7178]], "relaxed_in": "r²SCAN", "starting_structure": "a calculated one from the Open Quantum Materials Database"}, "values": {"plasma_frequency_eV": 3.6, "rms_fermi_velocity_1e5_m_per_s": 3.93, "resistivity_times_mean_free_path_1e-16_ohm_m2": 15.9, "lowest_plasma_frequency_eV": 2.77, "highest_plasma_frequency_eV": 4.0, "resistivity_times_mean_free_path_along_best_axis_1e-16_ohm_m2": 13.4, "resistivity_times_mean_free_path_along_worst_axis_1e-16_ohm_m2": 24.2}, "ground_state": {"method": "r²SCAN", "program": "dft", "energy_above_hull_meV_per_atom": 0, "magnetic_order": "none"}, "notes_on_the_results": {"notes": ["The plasma frequency is 4.00 eV along a, 3.89 along c and 2.77 along b, with a root mean square of 3.60. On their own k-mesh, these sums have 0.68 states per eV and atom at the Fermi level.", "The resistivity times λ is 13.4 × 10⁻¹⁶ Ω m² along a, 13.7 along c and 24.2 along b, with a harmonic mean of 15.9."]}, "run_times": {"this_property": ["r²SCAN single point with band energies (8 atoms, 280 k-points, bands at 90 k-points): 44 s on 4 vCPUs (Intel Xeon).", "r²SCAN single point with band energies, 4 runs (8 atoms, 280 k-points): from 15 s (bands at 320 k-points) to 32 s (bands at 216 k-points) on 16 vCPUs, summing to 85 s.", "BoltzTraP2, band interpolation and Boltzmann transport, 3 runs (8 atoms, 4 bands): from 2 s (90 irreducible k-points) to 3 s (520 irreducible k-points) on 4 vCPUs (AMD EPYC), summing to 7 s.", "Together these used 26 vCPU-minutes."]}}